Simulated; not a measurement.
{"formula": "Ba8RhAu2Zn", "space_group": "P2/m", "property": "electric field gradients and quadrupole couplings", "method": {"name": "r²SCAN", "program": "dft", "known_error": "These runs use the DFT code's usual PAW data, as the ground state did."}, "notes": ["The gradients are for atoms at rest. Vzz is the tensor's principal value of largest size. A coupling is the size of eQVzz/h, for the isotope's tabulated quadrupole moment Q (Stone, IAEA, INDC(NDS)-0833, 2021). A site's number counts its element's sites in the structure's order.", "Spin–orbit coupling is left out, which can move the gradients at and beside Au. In our tests it moved some heavy elements' by next to nothing, and Bi's in Bi₂Se₃ by over half.", "At Ba1, Ba2, Ba3, Rh and Zn, a coarser mesh of k-points may change the gradient by up to a quarter, or by 0.04 × 10²¹ V/m² where it is small.", "The gradients are those of the magnetic state, whose order, uneven filling of the orbitals or slight distortion can give a site a gradient or an asymmetry that the structure's symmetry forbids. Where it makes a site's atoms differ, the largest is given. An NQR line leaves out the hyperfine field of that order, which would split it."], "caution": "Some of these results are doubtful; see the notes after them.", "structure": {"cell": {"a": 7.654, "b": 9.739, "c": 7.723, "beta": 90.78}, "sites": [["Ba", "2m", 0.2737, 0, 0.7027], ["Ba", "2n", 0.2931, 0.5, 0.6839], ["Ba", "4o", 0.2049, 0.2277, 0.1842], ["Rh", "1a", 0, 0, 0], ["Au", "2l", 0.5, 0.2453, 0.5], ["Zn", "1b", 0, 0.5, 0]], "relaxed_in": "r²SCAN", "starting_structure": "a calculated one from the Alexandria database"}, "values": {"sites": {"Ba1": {"Vzz_1e21_V_per_m2": 5.32, "asymmetry": 0.91, "isotope": "137Ba", "quadrupole_coupling_size_MHz": 30.3, "highest_NQR_line_MHz": 17.1}, "Ba2": {"Vzz_1e21_V_per_m2": 6.33, "asymmetry": 0.15, "isotope": "137Ba", "quadrupole_coupling_size_MHz": 36.1, "highest_NQR_line_MHz": 18.1}, "Ba3": {"Vzz_1e21_V_per_m2": 4.98, "asymmetry": 0.62, "isotope": "137Ba", "quadrupole_coupling_size_MHz": 28.4, "highest_NQR_line_MHz": 15.1}, "Rh": {"Vzz_1e21_V_per_m2": -0.93, "asymmetry": 0.87}, "Au": {"Vzz_1e21_V_per_m2": 3.81, "asymmetry": 0.9, "Vzz_axis": "along b", "isotope": "197Au", "quadrupole_coupling_size_MHz": 50.4, "highest_NQR_line_MHz": 28.4}, "Zn": {"Vzz_1e21_V_per_m2": -1.73, "asymmetry": 0.65, "isotope": "67Zn", "quadrupole_coupling_size_MHz": 5.1, "highest_NQR_line_MHz": 1.43}}}, "ground_state": {"method": "r²SCAN", "program": "dft", "energy_above_hull_meV_per_atom": 44, "magnetic_order": "antiferromagnetic"}, "notes_on_the_results": {"notes": ["The gradient at Au is less sure than the known error says. Those of linear gold(I) were 11 to 38% too small, and those of square-planar gold(III) up to 1.9 mm/s off, most of all where the measured one is near zero.", "Where the asymmetry is near 1, Vzz's sign and axis say little.", "The remaining notes are on the crystal's structure and ground state.", "DFT often gives a metal weak moments that the real one lacks, so this one's may not be real."]}, "run_times": {"this_property": ["r²SCAN single point with electric field gradients (24 atoms, 180 k-points, spin-polarised): 17 min on 16 vCPUs (Intel Xeon).", "r²SCAN single point with electric field gradients on a coarser k-mesh as a check (24 atoms, 80 k-points, spin-polarised): 3.7 min on 16 vCPUs (Intel Xeon).", "Together these used 5.4 vCPU-hours."]}}